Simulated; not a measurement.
{"formula": "Zn2SiO4", "space_group": "I-42m", "property": "refractive index and optical absorption", "method": {"name": "r²SCAN by independent particles, moved to HSE06's gap, without excitons, local fields, phonons or spin–orbit coupling", "program": "dft", "known_error": "In our tests on 54 crystals with direct gaps over 1.2 eV, it missed the refractive index measured below the gap by 3% on average, while Abbe numbers were about a quarter too high, and absorption near the edge was often only half the measured."}, "notes": ["The remaining notes are on the crystal's structure and ground state.", "The gap in r²SCAN is typically 20 to 30% too narrow, by our tests."], "caution": "The crystal's structure or ground state is in some doubt; see the notes after the results.", "values": {"refractive_index_at_long_wavelengths": 1.69, "electronic_permittivity": 2.84, "refractive_index_at_589_nm": 1.71, "refractive_index_at_589_nm_by_polarisation": {"across c": 1.71, "along c": 1.69}, "birefringence_at_long_wavelengths": 0.015, "birefringence_at_589_nm": 0.015, "abbe_number": 53, "onset_of_direct_absorption_at_1_per_μm_eV": 5.24, "onset_above_band_gap_eV": 0.62, "onset_of_direct_absorption_at_10_per_μm_eV": 5.93, "direct_absorption_at_589_nm_per_μm": 0, "efficiency_of_an_ideal_solar_cell_0.5_μm_thick_by_direct_absorption_percent": 0.0}, "measured": ["Measured on Zn2SiO4 (willemite): refractive index 1.691 (natural mineral).", "Measured on Zn2SiO4 (willemite, R-3): refractive index 1.695 (at 589 nm, in the basal plane).", "Measured on Zn2SiO4 (willemite, R-3): refractive index 1.723 (at 589 nm, along c).", "Measured on Zn2SiO4 (β): refractive index 1.7 (at 589 nm, mean index).", "Measured on Zn2SiO4 (R-3): refractive index 1.691 (powder, at 589 nm, in the basal plane, grain immersion in white light).", "Measured on Zn2SiO4 (R-3): refractive index 1.719 (powder, at 589 nm, along c, grain immersion in white light).", "Measured on Zn2SiO4 (willemite, R-3): refractive index 1.691 (at 589 nm).", "Measured on Zn2SiO4 (willemite, R-3): refractive index 1.696 (at 589 nm, in the basal plane).", "Measured on Zn2SiO4 (willemite, R-3): refractive index 1.723 (single crystal, at 589 nm, along c, 298 K).", "Measured on Zn2SiO4 (willemite, R-3): size of the birefringence 0.03 (at 589 nm).", "Measured on Zn2SiO4 (phase not stated): size of the birefringence 0.009 (at 589 nm, biaxial form)."], "structure": {"cell": {"a": 4.727, "c": 7.692}, "sites": [["Zn", "4d", 0, 0.5, 0.25], ["Si", "2a", 0, 0, 0], ["O", "8i", 0.2, 0.2, 0.1215]], "relaxed_in": "r²SCAN", "starting_structure": "a calculated one from the Alexandria database"}, "ground_state": {"method": "r²SCAN", "program": "dft", "energy_above_hull_meV_per_atom": 30, "magnetic_order": "none"}, "notes_on_the_results": {"notes": ["Every transition is moved up by 1.37 eV, which makes the least direct gap 5.18 eV, as in HSE06. The band gap in HSE06 is 4.62 eV, and without phonons nothing is absorbed between the two.", "The transition across r²SCAN's least direct gap, at Γ, is allowed: its Kane energy 2|p|²/m is 2.07 eV, as a mean over polarisations (0.00 across c and 6.2 along c). Another strong transition lies only 0.13 eV higher, and isn't counted.", "Some polarisation reaches 1 per μm at 5.19 eV, and at 5.32 eV all of them do, a spread of 0.13 eV. By axis, it is first reached at 5.32 eV across c and 5.19 eV along c.", "Up to 12 eV, the mean ε₂, smoothed by 0.1 eV, has a peak of 2.0 at 9.2 eV.", "The onsets share the error of HSE06's gap. In our tests on crystals other than halides to which it gave 4 to 6 eV, HSE06 missed 14 measured band gaps by 0.4 eV on average, nearly always too narrow, and 28 edges of absorption by as much, either way.", "The remaining notes are on the crystal's structure and ground state.", "The crystal lies 30 meV per atom above another structure of this formula, a measured one (COD 9007627) in space group R-3."]}, "run_times": {"this_property": ["HSE06 single point with band energies (7 atoms, 75 k-points, bands at 4 k-points): 10 s on 16 vCPUs (AMD EPYC).", "r²SCAN single point with independent-particle optics (7 atoms, 200 k-points, 100-point k-mesh for the optics, 46 bands, k·p interpolation between the k-points): 29 s on 4 vCPUs (AMD EPYC).", "r²SCAN single point with independent-particle optics (7 atoms, 200 k-points, 1 k-point for the optics, 13 empty bands): 9 s on 4 vCPUs (AMD EPYC).", "Together these used 5.2 vCPU-minutes."]}}